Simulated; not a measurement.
{"formula": "Cs2B12Cl12", "space_group": "R-3", "property": "refractive index and optical absorption", "method": {"name": "r²SCAN by independent particles, moved to HSE06's gap, without excitons, local fields, phonons or spin–orbit coupling", "program": "dft", "known_error": "In our tests on 54 crystals with direct gaps over 1.2 eV, it missed the refractive index measured below the gap by 3% on average, while Abbe numbers were about a quarter too high, and absorption near the edge was often only half the measured."}, "notes": ["The onsets rest on HSE06's gap, which is too narrow in such halides, and leave out excitons, which lower a real edge and so take back part of that error. In our tests on five, that gap lay from 1.5 eV under the measured edge of absorption to 0.3 above it.", "The remaining notes are on the crystal's structure and ground state.", "The gap in r²SCAN is typically 20 to 30% too narrow, by our tests."], "structure": {"cell": {"a": 9.601, "c": 45.964}, "sites": [["Cs", "6c", 0, 0, 0.1266], ["Cs", "6c", 0, 0, 0.2902], ["B", "18f", 0.0214, 0.1166, 0.5294], ["B", "18f", 0.0301, 0.911, 0.9707], ["B", "18f", 0.0349, 0.1876, 0.493], ["B", "18f", 0.0484, 0.8556, 0.007], ["Cl", "18f", 0.0188, 0.7383, 0.1818], ["Cl", "18f", 0.0359, 0.2715, 0.6518], ["Cl", "18f", 0.0436, 0.2409, 0.5601], ["Cl", "18f", 0.0619, 0.8169, 0.9397]], "relaxed_in": "r²SCAN", "starting_structure": "a calculated one from the Materials Project"}, "values": {"refractive_index_at_long_wavelengths": 1.7, "electronic_permittivity": 2.89, "refractive_index_at_589_nm": 1.72, "refractive_index_at_589_nm_by_polarisation": {"across c": 1.73, "along c": 1.72}, "birefringence_at_long_wavelengths": 0.003, "birefringence_at_589_nm": 0.004, "abbe_number": 42, "onset_of_direct_absorption_at_1_per_μm_eV": 6.17, "onset_above_band_gap_eV": 1.74, "onset_of_direct_absorption_at_10_per_μm_eV": 6.91, "direct_absorption_at_589_nm_per_μm": 0, "efficiency_of_an_ideal_solar_cell_0.5_μm_thick_by_direct_absorption_percent": 0.0}, "ground_state": {"method": "r²SCAN", "program": "dft", "energy_above_hull_meV_per_atom": 0, "magnetic_order": "none"}, "notes_on_the_results": {"notes": ["Every transition is moved up by 0.74 eV, which makes the least direct gap 4.43 eV, as in HSE06. That is also its band gap.", "The transition across r²SCAN's least direct gap, at Γ, is forbidden or nearly so: its Kane energy 2|p|²/m is under 0.01 eV. The first transition at that point whose mean Kane energy is 1 eV or more lies 2.18 eV higher.", "Direct absorption that is under 1 per μm, but can still matter in a thick piece, begins at the least direct gap of 4.43 eV.", "Some polarisation reaches 1 per μm at 5.18 eV, and each has done so by 5.54 eV. But they don't all reach it at once until 6.40 eV. By axis, it is first reached at 5.18 eV across c and 5.54 eV along c.", "Up to 11 eV, the mean ε₂, smoothed by 0.1 eV, has peaks of 8.3 at 7.1 eV, 3.7 at 8.5 eV and 3.9 at 9.3 eV."]}, "run_times": {"this_property": ["HSE06 single point with band energies (52 atoms, 4 k-points, bands at 3 k-points): 35 s on 32 vCPUs (AMD EPYC).", "r²SCAN single point with independent-particle optics (52 atoms, 25 k-points, 362 bands, k·p interpolation between the k-points): 36 s on 16 vCPUs (AMD EPYC).", "r²SCAN single point with independent-particle optics (52 atoms, 25 k-points, 1 k-point for the optics, 114 empty bands): 31 s on 16 vCPUs (AMD EPYC).", "Together these used 37 vCPU-minutes."]}}